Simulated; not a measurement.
{"formula": "Pd2AuAl3", "space_group": "P4/mmm", "property": "Bader charges", "method": {"name": "r²SCAN, with Bader's analysis of the density", "program": "our DFT code", "known_error": "In our tests on over 100 crystals, our DFT code's and VASP's mean charges of an element differed by 0.01 e in the median, and by about 0.3 e at most, in perchlorates, where our DFT code's match a calculation with all the electrons."}, "notes": ["Sites are numbered by element in the order of the structure's list, and are given only where an element's atoms differ by 0.05 e or more.", "A Bader charge is not an oxidation state: in a salt it's usually smaller, and in an alloy it also counts how the atoms share the space.", "Our own script averages the atoms' charges, and gives any maximum of the density on a bond between two like atoms of a non-metal or metalloid to those atoms.", "Electrons between the atoms, as in an electride, count as an atom's unless the density has a maximum there.", "The values leave out spin–orbit coupling."], "values": {"mean_charges_e": {"Pd": -1.82, "Au": -1.78, "Al": 1.81}, "charges_of_unlike_sites_e": {"Al1": 1.77, "Al2": 1.83}, "mean_basin_volumes_Å3": {"Pd": 22.0, "Au": 24.3, "Al": 6.8}}, "structure": {"cell": {"a": 3.094, "c": 9.263}, "sites": [["Pd", "2g", 0, 0, 0.3368], ["Au", "1a", 0, 0, 0], ["Al", "1d", 0.5, 0.5, 0.5], ["Al", "2h", 0.5, 0.5, 0.1792]], "relaxed_in": "r²SCAN", "starting_structure": "a calculated one from the Alexandria database"}, "ground_state": {"method": "r²SCAN", "program": "our DFT code", "energy_above_hull_meV_per_atom": 59, "magnetic_order": "none"}, "run_times": {"this_property": ["Our DFT code, r²SCAN single point with Bader charges (6 atoms, 972 k-points): 18 s on 4 vCPUs (AMD EPYC)."]}}